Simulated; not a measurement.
{"formula": "GaSnO2", "space_group": "R-3m", "property": "electric field gradients and quadrupole couplings", "method": {"name": "r²SCAN", "program": "dft", "known_error": "In our tests on 74 crystals, 83 quadrupole couplings of various elements lay typically 10% from the measured ones, and within 25% four times in five, though small ones can be far off."}, "notes": ["The gradients are for atoms at rest. Vzz is the tensor's principal value of largest size. A coupling is the size of eQVzz/h, for the isotope's tabulated quadrupole moment Q (Stone, IAEA, INDC(NDS)-0833, 2021).", "Spin–orbit coupling is left out, which can move the gradients at and beside Sn. In our tests it moved some heavy elements' by next to nothing, and Bi's in Bi₂Se₃ by over half."], "caution": "Some of these results are doubtful; see the notes after them.", "structure": {"cell": {"a": 3.046, "c": 19.797}, "sites": [["Ga", "3a", 0, 0, 0], ["Sn", "3b", 0, 0, 0.5], ["O", "6c", 0, 0, 0.3836]], "relaxed_in": "r²SCAN", "starting_structure": "a calculated one from the Alexandria database"}, "values": {"sites": {"Ga": {"Vzz_1e21_V_per_m2": 3.72, "asymmetry": 0.0, "Vzz_axis": "along c", "isotope": "69Ga", "quadrupole_coupling_size_MHz": 15.4, "highest_NQR_line_MHz": 7.69}, "Sn": {"Vzz_1e21_V_per_m2": 18.9, "asymmetry": 0.0}, "O": {"Vzz_1e21_V_per_m2": -0.3, "asymmetry": 0.0, "isotope": "17O", "quadrupole_coupling_size_MHz": 0.185, "highest_NQR_line_MHz": 0.056}}}, "ground_state": {"method": "r²SCAN", "program": "dft", "energy_above_hull_meV_per_atom": 131, "magnetic_order": "none"}, "notes_on_the_results": {"notes": ["By Löwdin's projections, Ga's p orbital along the axis of Vzz holds 0.42 electrons, and the two across it 0.43 each on average. These counts move charge from anions to cations, so they compare only between sites with like neighbours, and to about 0.03 electron. In our tests an imbalance of under 0.2 electron followed the gradient poorly.", "At Sn and O, a coarser mesh of k-points may change the gradient by up to a quarter, or by 0.04 × 10²¹ V/m² where it is small."]}, "run_times": {"this_property": ["r²SCAN single point with electric field gradients, 2 runs (4 atoms): 12 s (10,584 k-points) and 21 s (21,600 k-points) on 16 vCPUs (AMD EPYC).", "r²SCAN single point (4 atoms, 4,624 k-points): 18 s on 4 vCPUs (AMD EPYC).", "Together these used 10 vCPU-minutes."]}}